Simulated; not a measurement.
{"material": "amorphous SiO₂/largely crystalline HfO₂ with an oxide layer of 50% Ce and 50% W", "family": "dipole layers between amorphous silica and largely crystalline hafnia", "design": {"dopant": "Ce", "codopant": "W", "share": 50}, "added_cations_1e14_per_cm2": {"Ce": 3.63, "W": 3.63}, "method": "Learned potentials made this structure. NEP89 quenched the two films, and PET-MAD relaxed them, and then, with every mass set to 25 u, melted the middle of the stack at 5000 K, held it at 3200 K for 4.5 ps, cooled it to 1400 K in 9 ps and then to 100 K, and relaxed it. r²SCAN at 500 eV (PAW, Γ point, dipole correction) then relaxed it for up to 12 steps, towards 0.12 eV/Å. Atoms tagged 0 stayed where the potentials put them, and those tagged 2 moved as one body. The undoped stacks' and crystalline oxides' values were calculated beforehand in the DFT code, with the same PAW files. A threshold shift is the vacuum step of a blank, which is the same stack with a layer of HfO₂, less this stack's.", "check_against_measurements": "This method missed its check: for six elements, differences between mean shifts were 0.32 V off, where 0.25 was allowed and predicting no change gives 0.44. That supports a large change's direction, and not its size. The other quantities are unchecked. No measured shift was compared for Ce. No measured shift was compared for W.", "limits": "There is no silicon channel, gate metal or fixed charge, and the layer was put at the interface by hand. The potentials have no explicit long-range electrostatics. PET-MAD's energies favour large dipoles more than r²SCAN's do, so it probably exaggerates differences between layers. The slab's free faces can set its gap. The melt's height is fixed by an assumed volume for each oxide, which the added thickness mostly repeats.", "note": "This is one small glass. Its step scatters from glass to glass by 0.6 to 1.2 V, depending on the layer, so only the mean of many is a prediction. A state's shares are as the DFT code divides it among the atoms, and another division would give other shares.", "zero_of_the_shifts": "The blank only adds HfO₂ to HfO₂, which should shift nothing, yet its vacuum step lies 0.26 ± 0.05 V from that of the stack with no layer, for an unknown cause. So the zero of these shifts is unsure by about that much, and those from the blank were mostly more negative than the measured ones.", "threshold_shift_of_all_cells_V": {"mean": -0.465, "standard_error": 0.059, "cells": 124, "mean_from_the_stack_with_no_layer": -0.196}, "r2SCAN": {"vacuum_step_hafnia_less_silica_eV": -0.937, "slab_gap_eV": 1.529, "highest_filled_state_shares": {"O": 0.95, "Si": 0.0, "Hf": 0.05, "Ce": 0.0, "W": 0.0}, "lowest_empty_state_shares": {"O": 0.04, "Si": 0.0, "Hf": 0.0, "Ce": 0.95, "W": 0.0}, "threshold_shift_V": -0.723, "largest_force_left_eV_per_angstrom": 0.087, "dopants": {"Ce": {"effective_coordination_number": 4.69, "oxygen_bond_angstrom": 2.195, "share_of_its_oxygens_on_Si": 0.44, "share_of_its_oxygens_on_Hf": 0.19}, "W": {"effective_coordination_number": 4.46, "oxygen_bond_angstrom": 1.834, "share_of_its_oxygens_on_Si": 0.0, "share_of_its_oxygens_on_Hf": 0.63}}, "Si_O_Si_bridges": 44, "oxygens_on_one_Si": 8, "O_O_bonds": 0}, "structure_from_the_learned_potentials": {"cell_angstrom": [10.5, 10.5, 30.0], "elements": "O O O O O O Si O O O O Si O Si O O O O O O Si Si O O O Si O O Si Si O O Si O O O Si Si O O O Si O Si O Si O O O O O Si Si Si O O Si Si O Si O Si O Si O O O Si O O O Si O Hf Hf O O Hf O Hf Hf O O Hf O O Hf O O O O O Hf Hf Hf O O O O O O Hf O Hf O O O Hf O Hf O Hf Hf Hf O O Hf O O O O O O Hf O O O O O O O O Hf O O O Hf Hf O O Hf Hf O O O O O O O O O O O O Ce O Ce O W O O W O Ce W O O O O W Ce O", "tags": "0111001010010010101010111001010000101100101101000110011100100100110111011222112211222222211111112221222212221112211111212111122211211221212221111111111111111111111111111111", "positions_angstrom": [[5.513, 0.102, 5.468], [9.677, 0.369, 9.518], [10.461, 6.311, 12.122], [6.125, 7.257, 10.305], [1.048, 9.253, 6.232], [4.401, 6.578, 8.357], [4.378, 3.531, 9.628], [0.268, 1.223, 5.427], [6.968, 1.354, 12.209], [9.171, 1.807, 7.414], [7.974, 6.078, 5.299], [4.303, 2.976, 14.501], [6.774, 4.021, 6.278], [9.333, 6.546, 8.041], [6.231, 8.829, 12.572], [2.059, 8.61, 8.546], [9.664, 8.678, 11.157], [5.366, 3.629, 8.359], [9.357, 6.555, 9.667], [2.837, 3.448, 8.919], [5.011, 7.776, 9.292], [8.251, 4.642, 6.078], [1.898, 7.347, 10.84], [7.934, 6.822, 11.986], [5.416, 8.352, 17.498], [6.03, 10.327, 8.483], [4.247, 4.987, 6.315], [6.442, 0.241, 9.953], [10.263, 1.562, 8.566], [2.345, 8.687, 10.106], [8.074, 7.434, 7.486], [4.642, 2.486, 6.06], [9.298, 1.867, 5.793], [9.106, 3.44, 5.356], [9.93, 0.606, 12.024], [2.879, 0.58, 5.968], [6.438, 1.68, 10.712], [1.48, 6.009, 11.592], [4.71, 0.629, 7.942], [7.489, 8.835, 5.372], [1.744, 0.55, 13.353], [4.408, 0.924, 6.352], [5.199, 5.643, 17.244], [1.71, 2.142, 13.087], [7.22, 0.104, 7.429], [4.267, 5.18, 12.335], [5.75, 8.758, 8.245], [9.016, 5.047, 7.467], [2.831, 7.26, 6.411], [2.044, 2.535, 11.478], [1.438, 9.901, 10.682], [1.318, 0.357, 6.348], [1.547, 7.996, 7.138], [1.671, 3.35, 10.106], [7.29, 7.618, 19.348], [1.246, 4.838, 10.513], [7.268, 7.373, 6.053], [4.265, 6.544, 6.735], [8.489, 9.866, 14.121], [5.257, 3.793, 6.746], [1.049, 0.831, 7.885], [6.388, 7.384, 11.908], [5.643, 7.14, 6.092], [7.098, 10.354, 5.817], [4.934, 2.272, 10.5], [3.963, 8.686, 10.178], [0.276, 7.023, 7.421], [10.311, 10.125, 10.806], [5.276, 6.408, 12.567], [0.247, 2.769, 9.525], [8.124, 0.929, 5.155], [9.324, 7.089, 11.213], [0.403, 7.941, 15.009], [0.432, 1.843, 24.414], [0.433, 7.098, 24.412], [5.685, 2.996, 24.836], [0.694, 2.16, 19.493], [9.389, 3.186, 19.389], [9.186, 8.247, 24.837], [9.184, 9.682, 23.308], [0.308, 0.583, 20.727], [7.095, 5.154, 18.841], [2.178, 8.245, 24.838], [7.432, 7.099, 24.417], [7.432, 0.593, 22.828], [3.932, 0.593, 22.826], [2.183, 4.432, 23.315], [5.683, 8.247, 24.845], [9.183, 5.805, 24.786], [9.316, 1.928, 17.685], [4.549, 6.904, 19.989], [2.862, 0.663, 17.106], [2.993, 7.765, 19.114], [2.923, 4.404, 17.297], [7.108, 1.101, 20.79], [9.05, 1.862, 20.894], [7.436, 3.32, 23.021], [3.933, 5.844, 22.83], [0.436, 5.836, 22.833], [5.279, 1.882, 20.592], [0.434, 3.31, 23.023], [3.932, 7.095, 24.417], [5.68, 0.555, 24.782], [2.182, 9.68, 23.307], [4.416, 3.486, 16.081], [0.433, 8.56, 23.014], [2.185, 5.803, 24.787], [5.684, 4.436, 23.311], [10.421, 4.812, 18.983], [4.117, 0.337, 20.733], [0.128, 0.938, 15.745], [5.682, 9.684, 23.313], [9.186, 4.434, 23.314], [7.555, 5.944, 20.703], [4.224, 3.758, 18.813], [5.836, 4.756, 21.201], [0.914, 1.262, 17.544], [2.595, 5.746, 18.816], [2.181, 2.992, 24.844], [9.385, 9.684, 21.14], [3.933, 3.318, 23.026], [9.013, 4.568, 21.101], [2.143, 4.673, 21.211], [9.157, 8.769, 19.296], [7.499, 3.849, 16.38], [9.182, 0.553, 24.781], [3.934, 8.567, 23.028], [0.432, 0.586, 22.829], [9.322, 7.077, 20.549], [5.785, 9.924, 21.246], [7.432, 5.846, 22.833], [7.24, 2.392, 18.844], [6.057, 3.763, 17.703], [9.183, 2.995, 24.84], [5.681, 5.805, 24.785], [4.632, 9.71, 15.368], [7.433, 1.849, 24.41], [0.523, 5.884, 20.543], [7.432, 8.567, 23.026], [2.181, 0.55, 24.779], [3.932, 1.845, 24.411], [3.976, 5.054, 20.423], [3.871, 9.689, 19.111], [7.636, 1.272, 15.778], [2.683, 5.596, 12.603], [1.477, 7.621, 20.303], [7.732, 10.388, 19.362], [2.853, 8.456, 17.141], [4.317, 4.72, 10.753], [1.968, 5.929, 16.27], [0.23, 10.148, 18.876], [0.23, 2.773, 13.421], [5.784, 0.471, 17.496], [7.604, 2.718, 10.243], [6.448, 10.495, 13.928], [9.823, 5.389, 15.754], [10.493, 10.068, 14.114], [1.482, 3.134, 17.083], [7.622, 0.702, 17.504], [8.218, 3.439, 13.618], [8.462, 9.657, 17.252], [4.086, 9.815, 17.031], [5.137, 1.635, 14.292], [9.207, 3.157, 15.468], [0.348, 6.718, 16.284], [2.723, 2.826, 14.148], [7.623, 6.996, 16.578], [2.158, 10.362, 21.178], [4.767, 4.095, 13.407], [6.439, 6.918, 17.792], [8.978, 2.715, 11.913], [10.31, 7.493, 17.821]]}, "structure_after_r2SCAN": {"cell_angstrom": [10.5, 10.5, 30.0], "elements": "O O O O O O Si O O O O Si O Si O O O O O O Si Si O O O Si O O Si Si O O Si O O O Si Si O O O Si O Si O Si O O O O O Si Si Si O O Si Si O Si O Si O Si O O O Si O O O Si O Hf Hf O O Hf O Hf Hf O O Hf O O Hf O O O O O Hf Hf Hf O O O O O O Hf O Hf O O O Hf O Hf O Hf Hf Hf O O Hf O O O O O O Hf O O O O O O O O Hf O O O Hf Hf O O Hf Hf O O O O O O O O O O O O Ce O Ce O W O O W O Ce W O O O O W Ce O", "tags": "0111001010010010101010111001010000101100101101000110011100100100110111011222112211222222211111112221222212221112211111212111122211211221212221111111111111111111111111111111", "positions_angstrom": [[5.513, 0.102, 5.468], [9.662, 0.387, 9.522], [10.454, 6.3, 12.093], [6.124, 7.258, 10.299], [1.048, 9.253, 6.232], [4.401, 6.578, 8.357], [4.371, 3.534, 9.622], [0.268, 1.223, 5.427], [6.94, 1.366, 12.192], [9.171, 1.807, 7.414], [7.974, 6.078, 5.299], [4.295, 3.02, 14.475], [6.774, 4.021, 6.278], [9.333, 6.546, 8.041], [6.218, 8.86, 12.549], [2.059, 8.61, 8.546], [9.684, 8.687, 11.138], [5.366, 3.629, 8.359], [9.34, 6.564, 9.664], [2.837, 3.448, 8.919], [5.01, 7.78, 9.288], [8.251, 4.642, 6.078], [1.885, 7.419, 10.882], [7.933, 6.863, 11.988], [5.459, 8.398, 17.427], [6.03, 10.327, 8.483], [4.247, 4.987, 6.315], [6.436, 0.238, 9.954], [10.263, 1.562, 8.566], [2.351, 8.725, 10.101], [8.074, 7.434, 7.486], [4.642, 2.486, 6.06], [9.298, 1.867, 5.793], [9.106, 3.44, 5.356], [9.936, 0.616, 12.012], [2.879, 0.58, 5.968], [6.408, 1.681, 10.697], [1.479, 6.037, 11.555], [4.71, 0.629, 7.942], [7.489, 8.835, 5.372], [1.758, 0.608, 13.298], [4.408, 0.924, 6.352], [5.219, 5.696, 17.207], [1.695, 2.203, 13.07], [7.22, 0.104, 7.429], [4.265, 5.203, 12.308], [5.75, 8.758, 8.245], [9.016, 5.047, 7.467], [2.831, 7.26, 6.411], [2.002, 2.622, 11.469], [1.443, 9.952, 10.651], [1.318, 0.357, 6.348], [1.547, 7.996, 7.138], [1.655, 3.399, 10.078], [7.341, 7.662, 19.271], [1.271, 4.917, 10.416], [7.268, 7.373, 6.053], [4.265, 6.544, 6.735], [8.507, 9.95, 14.059], [5.257, 3.793, 6.746], [1.049, 0.831, 7.885], [6.381, 7.41, 11.9], [5.643, 7.14, 6.092], [7.098, 10.354, 5.817], [4.902, 2.264, 10.496], [3.968, 8.702, 10.171], [0.276, 7.023, 7.421], [10.318, 10.138, 10.796], [5.258, 6.443, 12.556], [0.242, 2.794, 9.498], [8.124, 0.929, 5.155], [9.32, 7.104, 11.206], [0.385, 7.961, 14.963], [0.465, 1.869, 24.344], [0.466, 7.124, 24.342], [5.718, 3.022, 24.765], [0.728, 2.198, 19.437], [9.429, 3.229, 19.341], [9.22, 8.274, 24.767], [9.217, 9.709, 23.238], [0.342, 0.618, 20.665], [7.13, 5.204, 18.78], [2.211, 8.272, 24.768], [7.465, 7.125, 24.347], [7.465, 0.62, 22.757], [3.965, 0.62, 22.755], [2.216, 4.458, 23.245], [5.716, 8.273, 24.774], [9.216, 5.831, 24.715], [9.345, 1.994, 17.615], [4.59, 6.956, 19.944], [2.859, 0.678, 17.016], [3.033, 7.811, 19.08], [2.942, 4.466, 17.257], [7.146, 1.135, 20.735], [9.084, 1.894, 20.83], [7.469, 3.346, 22.95], [3.966, 5.871, 22.76], [0.469, 5.862, 22.762], [5.32, 1.921, 20.521], [0.467, 3.337, 22.953], [3.965, 7.122, 24.346], [5.713, 0.582, 24.712], [2.215, 9.707, 23.237], [4.419, 3.544, 16.041], [0.466, 8.586, 22.944], [2.218, 5.829, 24.716], [5.717, 4.462, 23.241], [10.454, 4.85, 18.916], [4.154, 0.385, 20.671], [0.152, 0.989, 15.698], [5.715, 9.71, 23.243], [9.22, 4.46, 23.244], [7.598, 5.986, 20.637], [4.243, 3.806, 18.768], [5.87, 4.791, 21.133], [0.94, 1.309, 17.496], [2.613, 5.798, 18.784], [2.214, 3.019, 24.773], [9.412, 9.718, 21.071], [3.966, 3.345, 22.956], [9.044, 4.602, 21.031], [2.171, 4.694, 21.148], [9.193, 8.802, 19.24], [7.488, 3.889, 16.339], [9.215, 0.579, 24.711], [3.967, 8.593, 22.958], [0.465, 0.613, 22.759], [9.367, 7.108, 20.476], [5.818, 9.972, 21.166], [7.465, 5.872, 22.763], [7.259, 2.426, 18.778], [6.068, 3.81, 17.694], [9.216, 3.021, 24.77], [5.714, 5.831, 24.715], [4.598, 9.713, 15.289], [7.466, 1.876, 24.34], [0.576, 5.926, 20.476], [7.465, 8.594, 22.956], [2.214, 0.577, 24.709], [3.965, 1.872, 24.341], [4.008, 5.106, 20.387], [3.918, 9.739, 19.039], [7.67, 1.323, 15.716], [2.674, 5.596, 12.562], [1.525, 7.668, 20.274], [7.774, 10.439, 19.284], [2.898, 8.467, 17.094], [4.338, 4.736, 10.731], [1.973, 5.971, 16.219], [0.25, 10.194, 18.805], [0.201, 2.805, 13.404], [5.813, 0.493, 17.388], [7.57, 2.715, 10.216], [6.437, 10.516, 13.932], [9.817, 5.41, 15.719], [10.528, 10.099, 14.112], [1.526, 3.172, 17.048], [7.654, 0.75, 17.447], [8.192, 3.419, 13.568], [8.475, 9.702, 17.162], [4.097, 9.846, 16.968], [5.12, 1.67, 14.287], [9.192, 3.197, 15.423], [0.348, 6.739, 16.24], [2.71, 2.891, 14.121], [7.638, 7.028, 16.474], [2.191, 10.388, 21.098], [4.776, 4.115, 13.368], [6.478, 6.964, 17.717], [8.949, 2.674, 11.877], [10.336, 7.531, 17.774]]}, "run_times": ["melt and quench of 2 cells with the learned potential PET-MAD, 64 runs (172 atoms): 3,196 to 5,453 s each on 4 vCPUs (AMD EPYC).", "r²SCAN relaxation, 128 runs (172 atoms): 432 to 8,788 s each on 16 vCPUs (AMD EPYC, Intel Xeon).", "HSE06 single point, 4 runs (172 atoms): 599 to 1,943 s each on 16 vCPUs (AMD EPYC, Intel Xeon)."]}